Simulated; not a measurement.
{"material": "BiTeCl on PtO₂", "family": "stacked monolayers of unlike semiconductors", "design": {"first": "PtO2", "second": "BiTeCl"}, "what": "The band offsets of one monolayer on another. The barrier for an electron is the second sheet's conduction edge less the first's, and for a hole the first's valence edge less the second's. Where a sheet's two faces are of different elements, the one named last faces the other sheet. A polar sheet's free structure may be given either way up. No sheet's stability was tested. Structures are Cartesian, in Å.", "method": "The programs are VASP 6.6.1 (our patched build r9) and our DFT code, both without spin polarisation. Each free sheet is relaxed in r²SCAN+rVV10 in VASP, within its structure type, after a rough relaxation in PBEsol. Its band edges against the vacuum are from HSE06 in VASP, plus a shift by spin–orbit coupling. Its r²SCAN edges, which are given for comparison, are also VASP's, without the coupling. The free sheet of PtO₂ has VASP's harder PAW datasets O_h and Pt_sv_GW, in our patched build r10, with cutoffs of 1,100 eV for its relaxation and 800 eV for its bands. For PtO₂, the spin–orbit shift is from r²SCAN in VASP. For BiTeCl, the spin–orbit shift is the difference between HSE06's bands with and without the coupling, in our DFT code. That sheet's bands are then interpolated onto a finer k-mesh, with the help of r²SCAN's bands with the coupling, also from our DFT code. The rise in the vacuum level across BiTeCl is from HSE06 in VASP, plus what the coupling adds to it in our DFT code's HSE06. A slightly strained common cell gives the spacing, the binding and the dipole that joining makes, which is added to the offsets. The cell is fitted to PtO₂ as relaxed with VASP's standard PAW datasets O and Pt, which VASP also uses for the stack. The stack is relaxed in r²SCAN+rVV10 in VASP, with no dipole correction, and then in our DFT code, with a dipole correction, to forces of 0.03 eV/Å. Its binding and dipole are from single points in r²SCAN+rVV10 in our DFT code, with a dipole correction and without spin–orbit coupling. The common cell stands for a twisted or incommensurate stack, on which the spacing and binding depend. The sheets' mixing of states and screening of each other are left out, as are excitons, and an alloy is one ordered cell. The check against measurements used only VASP, with spin–orbit shifts from r²SCAN, so the steps in our DFT code and the harder datasets are untested against measurement.", "check_against_measurements": {"summary": "No barrier for electrons was scored against a measurement in this family. Five between dichalcogenides of Mo, W or Pt were missed by 0.07 eV on average (Baranowski 2017, Li 2021, Catanzaro 2023, Zhao 2024, Zhang 2025). The one that was found for another sheet, from MoS₂ into BN, is converted from two measurements for holes that disagree (Xing 2020, Huberich 2026), and the calculation is 1.3 eV under their mean. The barrier for holes failed its check, mostly through doubtful measurements that it missed by up to 2.8 eV, as from WSe₂ into SnS₂ (Zribi 2019). It was 0.4 to 0.5 eV too small into BN from three dichalcogenides (Ulstrup 2019, Sushko 2020, Magorrian 2022), and 0.4 too large from MoSe₂ into PbI₂ (Xiao 2020). From WS₂ into GaS it is 0.97 eV, against 0.58 for stoichiometric GaS and 0.92 for a sulphur-poor film (Lu 2021). The least change below is a guess from those misses. No binding energy was checked.", "properties": {"barrier for electrons": {"bar": "unchecked", "least_change_taken_as_resolved": "0.6 eV"}}, "failed": {"barrier for holes": "an error in a change of 1.12 eV, against a bar of 0.35 and 1.07 for predicting no change, mostly through three doubtful measurements among nine"}}, "first": {"name": "PtO2", "formula": "PtO2", "structure_type": "octahedra, like CdI₂", "edges_against_the_facing_vacuum_eV": {"r2SCAN": {"valence": -7.298, "conduction": -5.162}, "HSE06": {"valence": -8.283, "conduction": -4.818}, "HSE06_with_spin_orbit_shift": {"valence": -8.257, "conduction": -4.794}}, "edges_in_this_cell's_zone": ["0.32 Å⁻¹ from Γ", "0.78 Å⁻¹ from Γ"], "gap_eV": 3.463, "least_direct_gap_eV": 3.886, "vacuum_rise_from_far_to_facing_side_eV": -0.0, "before_relaxing": {"symbols": ["O", "Pt", "O"], "cell": [[2.8886, 0.0, 0.0], [-1.4443, 2.501601, 0.0], [0.0, 0.0, 16.279529]], "positions": [[-0.0, 1.667734, 7.0], [0.0, 0.0, 8.139765], [1.4443, 0.833867, 9.279529]]}, "relaxed": {"symbols": ["O", "Pt", "O"], "cell": [[3.106927, 0.0, 0.0], [-1.553464, 2.690678, 0.0], [0.0, 0.0, 15.89357]], "positions": [[-0.0, 1.793785, 7.0], [-0.0, 0.0, 7.946785], [1.553464, 0.896893, 8.89357]]}}, "second": {"name": "BiTeCl", "formula": "BiTeCl", "structure_type": "octahedra, like CdI₂", "edges_against_the_facing_vacuum_eV": {"r2SCAN": {"valence": -7.133, "conduction": -4.96}, "HSE06": {"valence": -7.416, "conduction": -4.944}, "HSE06_with_spin_orbit_shift": {"valence": -7.183, "conduction": -5.846}}, "edges_in_this_cell's_zone": ["Γ", "Γ"], "gap_eV": 1.337, "least_direct_gap_eV": 1.337, "vacuum_rise_from_far_to_facing_side_eV": 1.3, "before_relaxing": {"symbols": ["Cl", "Bi", "Te"], "cell": [[3.7752, 0.0, 0.0], [-1.8876, 3.269419, 0.0], [0.0, 0.0, 17.550974]], "positions": [[0.0, 2.179613, 7.0], [0.0, 0.0, 8.489593], [1.8876, 1.089806, 10.550974]]}, "relaxed": {"symbols": ["Cl", "Bi", "Te"], "cell": [[4.247868, 0.0, 0.0], [-2.123934, 3.678762, 0.0], [0.0, 0.0, 17.38931]], "positions": [[-0.0, 2.452508, 7.0], [-0.0, 0.0, 8.623537], [2.123934, 1.226254, 10.38931]]}}, "alignment": "type I, with both carriers lowest in BiTeCl", "barriers_from_first_into_second_eV": {"electron": -1.119, "hole": -1.007}, "stack": {"principal_strains": [[0.0185, 0.0185], [-0.0145, -0.0145]], "spacing_A": 2.861, "rigid_binding_meV_per_A2": 12.47, "rise_of_second_sheet_by_the_dipole_eV": -0.067, "before_relaxing": {"symbols": ["O", "Pt", "O", "O", "Pt", "O", "O", "Pt", "O", "O", "Pt", "O", "O", "Pt", "O", "O", "Pt", "O", "O", "Pt", "O", "Cl", "Bi", "Te", "Cl", "Bi", "Te", "Cl", "Bi", "Te", "Cl", "Bi", "Te"], "cell": [[8.37246, 0.0, 0.0], [-4.18623, 7.250763, 0.0], [0.0, 0.0, 22.273661]], "positions": [[3.588197, 0.690549, 7.0], [5.382296, 1.035823, 7.948176], [4.18623, 2.416921, 8.896351], [2.990164, 3.798019, 7.0], [4.784263, 4.143293, 7.948176], [3.588197, 5.524391, 8.896351], [0.598033, 1.726372, 7.0], [2.392131, 2.071647, 7.948176], [1.196065, 3.452744, 8.896351], [2.392131, 6.905489, 7.0], [0.0, 0.0, 7.948176], [7.176394, 1.381098, 8.896351], [0.0, 4.833842, 7.0], [1.794098, 5.179116, 7.948176], [0.598032, 6.560214, 8.896351], [5.980329, 2.762196, 7.0], [-0.598033, 3.10747, 7.948176], [-1.794099, 4.488568, 8.896351], [-2.990164, 5.869665, 7.0], [-1.196066, 6.21494, 7.948176], [1.794098, 0.345274, 8.896351], [0.31, 2.586921, 11.884351], [-1.783115, 3.795382, 13.507888], [6.589345, 1.378461, 15.273661], [4.49623, 2.586921, 11.884351], [2.403115, 3.795382, 13.507888], [2.403115, 1.378461, 15.273661], [-1.783115, 6.212303, 11.884351], [0.31, 0.17, 13.507888], [4.49623, 5.003842, 15.273661], [2.403115, 6.212303, 11.884351], [4.49623, 0.17, 13.507888], [0.31, 5.003842, 15.273661]]}, "relaxed": {"symbols": ["O", "Pt", "O", "O", "Pt", "O", "O", "Pt", "O", "O", "Pt", "O", "O", "Pt", "O", "O", "Pt", "O", "O", "Pt", "O", "Cl", "Bi", "Te", "Cl", "Bi", "Te", "Cl", "Bi", "Te", "Cl", "Bi", "Te"], "cell": [[8.37246, 0.0, 0.0], [-4.18623, 7.250763, 0.0], [0.0, 0.0, 22.174316]], "positions": [[3.569725, 0.663664, 7.027287], [5.364041, 1.014749, 7.938448], [4.161204, 2.396549, 8.825696], [2.97122, 3.784748, 7.020553], [4.767008, 4.124145, 7.933219], [3.576164, 5.498172, 8.84677], [0.571001, 1.706634, 7.032426], [2.372219, 2.053477, 7.926963], [1.186023, 3.435891, 8.842694], [2.377179, 6.886584, 7.036083], [-0.018387, -0.017916, 7.946614], [7.153346, 1.361663, 8.856006], [-0.020705, 4.815947, 7.038247], [1.777485, 5.160851, 7.941511], [0.579617, 6.542232, 8.855612], [5.967545, 2.740471, 7.029996], [-0.617399, 3.088019, 7.947135], [-1.816343, 4.465399, 8.856367], [-3.005674, 5.855535, 7.035686], [-1.214666, 6.196411, 7.949659], [1.776307, 0.336654, 8.849489], [0.321826, 2.590727, 11.702252], [-1.742164, 3.830697, 13.363072], [6.627866, 1.40373, 15.143566], [4.560052, 2.643636, 11.747008], [2.429869, 3.834195, 13.357663], [2.422645, 1.414315, 15.135739], [-1.739439, 6.230917, 11.696337], [0.338148, 0.198822, 13.339963], [4.523327, 5.031801, 15.143152], [2.410083, 6.264511, 11.689078], [4.531579, 0.201213, 13.355536], [0.352741, 5.047005, 15.158037]]}}, "run_times": ["HSE06 bands of a free sheet in our DFT code, on 12×12 k-points (3 atoms): 20 s on 16 vCPUs (Intel Xeon).", "HSE06 bands of a free sheet with spin–orbit coupling in our DFT code, on 12×12 k-points (3 atoms): 348 s on 16 vCPUs (Intel Xeon).", "r²SCAN bands of a free sheet with spin–orbit coupling in our DFT code, on 24×24 k-points (3 atoms): 67 s on 16 vCPUs (AMD EPYC).", "relaxation in r²SCAN+rVV10, in our DFT code (33 atoms): 190 s on 8 vCPUs (Intel Xeon).", "single point in r²SCAN+rVV10, in our DFT code, 3 runs (12 to 33 atoms): 17 to 31 s each on 8 vCPUs (AMD EPYC)."]}